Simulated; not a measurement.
{"material": "amorphous Ge₃₄Se₆₆", "nominal_atomic_percent": {"Ge": 34.0, "Se": 66.0}, "how_its_cells_were_made": "A learned potential (a NEP) cooled 6 melts of about 100 atoms (starting temperature 1200 K) at 0.7 K/ps, under 0.3 GPa, and another, PET-MAD, annealed them. VASP, in r²SCAN+rVV10 without spin, then relaxed each glass's atoms and volume at 0 K. The melts were cooled under a load, which was chosen to bring six trial glasses near their measured densities. So fast a quench leaves more disorder than a real glass has, and the composition may really crystallise or unmix.", "cell": "Number 2 of 6. One cell's values scatter about the glass's.", "atoms_in_the_cell": {"Ge": 34, "Se": 66}, "structure": {"method": "A learned potential's quench, last relaxed in r²SCAN+rVV10 by our DFT code.", "cubic_cell_side_angstrom": 14.479, "positions_angstrom": {"Ge": [[11.62, 9.92, 0.34], [3.92, 1.92, 6.91], [0.82, 4.08, 1.18], [0.45, 7.69, 13.86], [4.98, 1.79, 2.5], [5.11, 9.68, 3.38], [12.72, 5.59, 4.35], [1.09, 4.76, 6.41], [9.35, 3.96, 3.8], [5.77, 6.53, 1.95], [12.32, 9.21, 3.99], [0.3, 6.77, 3.65], [11.76, 6.5, 9.45], [6.02, 4.56, 5.47], [6.53, 12.21, 13.24], [14.36, 8.93, 10.15], [11.17, 3.45, 9.66], [14.29, 11.17, 12.91], [6.06, 6.78, 10.43], [3.67, 4.71, 8.88], [7.06, 9.87, 10.6], [1.58, 12.34, 9.53], [4.56, 13.19, 2.68], [11.5, 12.67, 5.36], [8.88, 11.49, 7.79], [8.89, 6.45, 11.72], [14.06, 0.07, 10.89], [13.44, 1.83, 0.96], [10.47, 0.33, 10.06], [1.85, 1.7, 13.12], [8.09, 5.25, 0.61], [5.1, 0.86, 0.03], [11.04, 0.59, 3.59], [7.11, 10.15, 5.62]], "Se": [[10.58, 9.7, 2.48], [7.27, 10.64, 3.31], [3.96, 0.96, 12.37], [2.93, 0.35, 2.87], [6.07, 2.22, 5.85], [12.71, 4.86, 10.86], [11.56, 7.39, 5.34], [8.13, 3.24, 1.91], [4.15, 2.42, 9.2], [0.12, 2.59, 2.9], [10.46, 5.12, 8.06], [9.2, 9.5, 6.52], [6.19, 8.57, 8.86], [5.35, 8.55, 5.46], [12.44, 7.94, 13.97], [12.97, 0.01, 4.84], [3.76, 13.18, 8.88], [1.79, 10.03, 9.14], [4.61, 12.83, 0.14], [7.44, 0.94, 13.89], [13.33, 4.07, 6.06], [7.09, 8.03, 12.33], [9.87, 5.3, 13.55], [11.3, 4.73, 2.66], [5.85, 5.31, 14.33], [5.24, 10.94, 11.67], [7.39, 14.04, 11.99], [8.06, 7.13, 2.05], [9.52, 2.49, 10.99], [2.69, 3.53, 14.34], [1.25, 12.97, 11.91], [12.91, 10.53, 11.11], [9.77, 2.02, 5.03], [1.51, 6.96, 5.66], [10.5, 13.2, 7.5], [1.31, 4.94, 8.72], [0.65, 2.19, 11.13], [2.53, 3.14, 5.39], [14.34, 13.71, 8.66], [1.82, 6.0, 2.03], [12.75, 10.72, 5.77], [9.97, 12.94, 3.58], [8.92, 11.31, 10.19], [13.15, 8.05, 8.3], [3.36, 14.06, 6.73], [13.39, 3.91, 14.26], [7.57, 4.97, 10.4], [6.69, 12.02, 7.03], [11.27, 0.96, 1.24], [3.87, 6.06, 10.84], [0.49, 0.24, 0.0], [8.25, 5.4, 5.37], [7.97, 11.09, 0.28], [10.3, 7.96, 10.64], [12.11, 1.59, 8.59], [5.01, 5.86, 7.28], [6.52, 14.31, 3.14], [0.54, 7.12, 11.45], [12.05, 14.23, 11.97], [3.49, 11.35, 3.69], [1.56, 9.91, 13.72], [4.42, 8.44, 1.51], [12.92, 11.91, 0.24], [14.36, 8.93, 2.84], [9.62, 10.01, 13.43], [4.63, 5.27, 3.64]]}}, "density": {"method": "The volume that VASP's r²SCAN+rVV10 gave after the learned potential's quench.", "known_error": "It was about 4% under the measured density in 32 chalcogenide glasses and films.", "g_per_cm3": 4.2}, "thermal_conductivity": {"method": "Calculated by the harmonic theory of Allen and Feldman, in r²SCAN+rVV10 without spin, by our plane-wave PAW DFT code. That relaxed the cell's atoms again at its volume, to 0.003 eV/Å, and found its force constants by perturbation theory, at 300 eV and Γ. They were interpolated to 4×4×4 wavevectors, with the long-ranged forces of the Born charges. A mode's diffusivity sums its couplings to the others by the heat flux, and we gave that sum's delta function a Gaussian's standard deviation of 0.42 meV, which is four spacings of the lower half of the modes. The modes have Bose–Einstein statistics, and the structure is frozen at every temperature. Anharmonicity, the long free paths of sound waves, any electrons' heat and a film's interfaces are left out.", "known_error": "It usually reads low, and it failed its check on changes. For about 35 chalcogenide glasses and films at room temperature, it gave a median of about 0.75 of the measured value, and 0.6 to 1.15 for eight in ten. Most bulk selenides read about 0.7, as did Ge₂Sb₂Te₅, the best-measured film, while one laboratory's films and two Te-rich glasses mostly read high. It followed the changes among bulk Ge–Ga–Se glasses, but among like tellurides it did worse than assuming none. Other temperatures are unchecked, and many such glasses soften or crystallise below 600 K.", "at_300_k_w_per_m_k": 0.149, "along_x_y_and_z_at_300_k_w_per_m_k": [0.127, 0.18, 0.14], "by_temperature_w_per_m_k": {"100 K": 0.13, "150 K": 0.14, "200 K": 0.145, "250 K": 0.147, "300 K": 0.149, "400 K": 0.15, "500 K": 0.151, "600 K": 0.151}}, "dielectric_response": {"method": "Perturbation theory in r²SCAN+rVV10 by our DFT code, on one shifted k-point, with the ions' part from the harmonic modes at Γ. One soft mode can dominate that part in a cell.", "known_error": "These weren't checked against measurements, and defect levels in a quenched cell's gap can inflate them. In 99 chalcogenide cells the electronic constant was a median 6% above that of a method in VASP, and the static one 9%.", "electronic_dielectric_constant": 6.57, "static_dielectric_constant": 9.04, "mean_born_charges_e": {"Ge": 2.32, "Se": -1.2}}, "run_times": ["r²SCAN+rVV10 relaxation, perturbation theory with a field and Allen–Feldman sums in our DFT code (100 atoms): 1,031 s on 16 vCPUs (AMD EPYC)."]}